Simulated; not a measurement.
{"formula": "ZrCl2", "space_group": "R3m", "property": "Seebeck coefficient against doping and temperature", "of": {"carriers": "holes"}, "method": {"name": "Boltzmann equation at a constant relaxation time, on r²SCAN's bands with spin–orbit coupling and without rVV10", "program": "The DFT code and BoltzTraP2 26.3.1", "known_error": "In our tests on 18 doped crystals with gaps under 1 eV in r²SCAN, it missed 76 measured coefficients by 24 μV/K in the median, and nine in ten by under 100."}, "notes": ["BoltzTraP2 interpolated the bands from 438 k-points that symmetry leaves distinct, and misses further points near the edges by about 1 meV.", "Each mass is that of one parabolic band with as many holes and the same conductivity or Seebeck coefficient. Those are of the holes alone, and count the undoped crystal's own among them.", "While one sign of carrier conducts, the coefficient depends on how the relaxation time changes with energy, and not on its length. The second set of values has scattering in proportion to the density of states, which in doped crystals missed measurements by more, nearly always falling short, and sometimes had the wrong sign.", "The highest power factor is sought among the dopings of 10¹⁷ to 10²¹ per cm³ that give the coefficient the carriers' own sign, and leave the Fermi level within 0.5 eV of the gap.", "Doping only moves the Fermi level in the static crystal's bands, which is crude at 10²¹ per cm³. Phonon drag and polarons are left out, and whether the crystal can be so doped or so heated isn't calculated."], "caution": "Some of these results are doubtful; see the notes after them.", "structure": {"cell": {"a": 3.389, "c": 19.378}, "sites": [["Zr", "3a", 0, 0, 0], ["Cl", "3a", 0, 0, 0.245], ["Cl", "3a", 0, 0, 0.4217]], "relaxed_in": "r²SCAN+rVV10", "starting_structure": "a measured one from the Crystallography Open Database"}, "values": {"net_doping_per_cm3": [1e+18, 1e+19, 1e+20, 1e+21], "seebeck_coefficient_microvolt_per_K": {"300 K": [583, 386, 195, 43], "600 K": [657, 460, 263, 84], "900 K": [392, 494, 304, 119]}, "seebeck_coefficient_with_scattering_by_density_of_states_microvolt_per_K": {"300 K": [543, 346, 162, 31], "600 K": [627, 429, 235, 57], "900 K": [491, 464, 271, 80]}, "seebeck_coefficient_by_axis_microvolt_per_K": {"a": {"300 K": [583, 386, 195, 43], "600 K": [657, 459, 263, 83], "900 K": [463, 495, 303, 117]}, "c": {"300 K": [580, 383, 193, 96], "600 K": [683, 555, 369, 272], "900 K": [-719, 248, 481, 286]}}, "conductivity_over_relaxation_time_1e18_per_ohm_m_s": {"300 K": [0.04, 0.4, 4.0, 34], "600 K": [0.037, 0.37, 3.7, 32], "900 K": [0.063, 0.35, 3.4, 30]}, "conductivity_over_relaxation_time_by_axis_1e18_per_ohm_m_s": {"a": {"300 K": [0.061, 0.6, 5.9, 51], "600 K": [0.056, 0.56, 5.5, 48], "900 K": [0.089, 0.52, 5.1, 44]}, "c": {"300 K": [0.00021, 0.0021, 0.02, 0.18], "600 K": [0.00025, 0.0024, 0.024, 0.43], "900 K": [0.011, 0.006, 0.046, 0.8]}}, "undoped_seebeck_coefficient_microvolt_per_K": {"600 K": 141, "900 K": 111}, "undoped_seebeck_coefficient_with_scattering_by_density_of_states_microvolt_per_K": {"600 K": 400, "900 K": 327}, "undoped_seebeck_coefficient_by_axis_microvolt_per_K": {"a": {"600 K": 321, "900 K": 234}, "c": {"600 K": -1038, "900 K": -734}}, "undoped_conductivity_over_relaxation_time_1e18_per_ohm_m_s": {"600 K": 0.0012, "900 K": 0.05}, "undoped_conductivity_over_relaxation_time_by_axis_1e18_per_ohm_m_s": {"a": {"600 K": 0.0015, "900 K": 0.065}, "c": {"600 K": 0.00047, "900 K": 0.019}}, "undoped_carriers_of_each_sign_per_cm3": {"600 K": 1.8e+16, "900 K": 8.6e+17}, "fermi_level_below_the_valence_band_top_eV": {"300 K": [-0.12, -0.06, 0.01, 0.17], "600 K": [-0.28, -0.16, -0.03, 0.17], "900 K": [-0.43, -0.29, -0.1, 0.14]}, "conductivity_mass_in_electron_masses": {"300 K": [0.7, 0.7, 0.71, 0.83], "600 K": [0.75, 0.75, 0.76, 0.87], "900 K": [0.82, 0.82, 0.83, 0.94]}, "seebeck_mass_in_electron_masses": {"300 K": [2.0, 2.0, 2.0, 1.4], "600 K": [1.8, 1.8, 1.8, 1.5], "900 K": [1.6, 1.6, 1.6, 1.5]}, "highest_power_factor_over_relaxation_time_1e10_W_per_m_K2_s": {"300 K": 16, "600 K": 32, "900 K": 47}, "doping_at_that_power_factor_per_cm3": {"300 K": 2e+20, "600 K": 3e+20, "900 K": 5e+20}, "seebeck_coefficient_at_that_power_factor_microvolt_per_K": {"300 K": 154, "600 K": 168, "900 K": 170}, "gap_of_these_bands_eV": 0.99}, "ground_state": {"method": "r²SCAN+rVV10", "program": "dft", "energy_above_hull_meV_per_atom": 0, "magnetic_order": "none"}, "notes_on_the_results": {"notes": ["The undoped crystal's own electrons and holes change the coefficient by 10 μV/K or more up to 10¹⁸ per cm³ at 900 K, and the second set's often at heavier doping and lower temperature too. Those values hang on the gap, and on giving electrons and holes the same relaxation time. r²SCAN usually makes a gap too narrow. HSE06 gives these bands a gap of 1.36 eV.", "The bands have a gap of 0.99 eV, against a gap of 1.03 eV without spin–orbit coupling.", "Within 0.3 eV of their top, the valence bands have maxima at a point near k = (0.33, 0.34, 0.24) (2 valleys, in one spin–orbit branch), at a point near k = (0.33, 0.34, 0.2) (2 valleys, in one spin–orbit branch, 0.04 eV lower) and at the zone-boundary point k = (0, 0, 1.5) (one valley, 0.27 eV lower). Here k is in the reciprocal axes of the conventional cell. Valleys with a barrier of under 15 meV between them count as one. Where the coupling parts the spins, a valley that is named for a point may lie beside it.", "The undoped values hang on the gap, and the coefficient above all on the assumption that electrons and holes have the same relaxation time. At 600 K they hold only for a perfect crystal, since a real one's defects can outnumber so few carriers. At 300 K the gap is too wide for the sums to give them.", "The values without an axis are for grains of all orientations side by side. It can conduct under 5% as well along c as it does at best, so the coefficient there is of little use, and a few carriers of the other sign can set it.", "The remaining notes are on the crystal's structure and ground state.", "Learned potentials relaxed some other structures of this formula and put them higher, and DFT didn't calculate them, so one may still be lower.", "At its size, the gap in r²SCAN+rVV10 is typically 20 to 40% too narrow, by our tests, and can be under half the real one."]}, "run_times": {"this_property": ["r²SCAN single point, 2 runs (3 atoms): 4 s (196 k-points) and 6 s (722 k-points) on 4 vCPUs (AMD EPYC).", "r²SCAN single point with band energies, 3 runs (3 atoms, 196 k-points): from 5 s (bands at 40 k-points) to 6 s (bands at 100 k-points) on 4 vCPUs (AMD EPYC), summing to 16 s.", "r²SCAN+SOC single point with band energies (3 atoms, 196 k-points, bands at 80 k-points): 13 s on 4 vCPUs (Intel Xeon).", "r²SCAN+SOC single point with band energies, 2 runs (3 atoms, 196 k-points): 8 s (bands at 204 k-points) and 8 s (bands at 194 k-points) on 16 vCPUs (AMD EPYC).", "BoltzTraP2, band interpolation and Boltzmann transport (3 atoms, 6 bands, 438 irreducible k-points): 7 s on 4 vCPUs (AMD EPYC).", "BoltzTraP2, band interpolation and search for valleys (3 atoms, 6 bands, 438 irreducible k-points): 7 s on 4 vCPUs (AMD EPYC).", "Together these used 7.8 vCPU-minutes."]}}